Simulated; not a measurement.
{"series": "The residual resistivity of Al3Sc (L12) with Ag on sites of Al", "what_changes": "their number", "about": "These values are gathered from the members' own records, and the series may have further members that aren't given here. A pair of members is compared in the methods that have both. The methods disagree on it if two put it in opposite orders, each by more than any stated margin, and it's otherwise too close to tell if one is within that margin. Signs are counted likewise. A percentage is null where the mean size is within the margin. Agreement between methods doesn't show that they're right.", "quantities": [{"quantity": "the residual resistivity, in µΩ·cm", "methods_and_checks": ["The Kubo–Greenwood formula on plane-wave DFT in VASP, with our own extrapolation from an added scattering rate η to none, in three random supercells of about 200 sites, with their atoms at rest after relaxations by a learned potential and then PBEsol. The cells' scatter leaves a value unsure by several per cent or more, in all the methods alike, so close members' order is unsure. We didn't calculate whether a crystal would hold so much disorder. We compared about 680 of our results with about 3 defects for each 100 sites, in PBEsol, with the dilute limit by another method and program, which they needn't match exactly. In hosts with ample carriers, about 530 defects with no spin gave a median of 0.99 times that limit, with four fifths between 0.78 and 1.22 times, and all between 0.3 and 2.5. Another 70 weak scatterers, whose limit is under 5 µΩ·cm, gave 0.8 to 2.3 times, and 34 that were run with spin 0.2 to 1.9. In semimetals and other hosts with few carriers, 46 gave 0.1 to 3.3 times. That leaves out the cases that we call unresolved and ten whose guests lay in another place, and no larger amount was compared. The functionals share these errors, so their spread is no bound on them. This method narrowly passed its lab check on crystals. r²SCAN (or PBEsol, for three with moments) was off by a factor of 1.32 on average, where our limit for passing is 1.35, against the measured residual resistivities of 21 crystals with 2 to 26% of vacancies or solutes. It gave 0.6 to 1.3 times the measured value, but 3.5 times for one nitride whose perfect crystal is unstable. It put in the right order all ten pairs that differ only in amount, and whose measured values differ by over 20%. None had interstitials or exchanged atoms, and none was of NiAl, TiN, Ru, Mo, Rh or Ir."], "members": [{"member": "2.9 for each 100 of all its sites, which is 4% of its Al sites", "r²SCAN": 15.1, "PBEsol": 14.8, "LDA": 14.9}, {"member": "5.8 for each 100 of all its sites, which is 8% of its Al sites", "r²SCAN": 34.1, "PBEsol": 33.6, "LDA": 33.5}, {"member": "12.0 for each 100 of all its sites, which is 16% of its Al sites", "r²SCAN": 64.3, "PBEsol": 63.5, "LDA": 63.9}], "agreement": {"margin": 2.0, "all methods": {"on_each_member's_sign": {"agree": 3, "disagree": 0}, "on_each_pair's_order": {"agree": 3, "disagree": 0}}, "PBEsol against r²SCAN": {"on_each_member's_sign": {"agree": 3, "disagree": 0}, "on_each_pair's_order": {"agree": 3, "disagree": 0}, "mean_difference": -0.533, "mean_absolute_difference_as_percent_of_the_mean_size": 1.4, "mean_absolute_difference_in_changes_between_members_as_percent_of_their_mean_size": 1.0}, "LDA against r²SCAN": {"on_each_member's_sign": {"agree": 3, "disagree": 0}, "on_each_pair's_order": {"agree": 3, "disagree": 0}, "mean_difference": -0.4, "mean_absolute_difference_as_percent_of_the_mean_size": 1.1, "mean_absolute_difference_in_changes_between_members_as_percent_of_their_mean_size": 0.8}}}]}